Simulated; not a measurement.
{"formula": "Ta3NbW", "space_group": "C2/m", "property": "electric field gradients and quadrupole couplings", "method": {"name": "r²SCAN", "program": "dft", "known_error": "In our tests on 74 crystals, 83 quadrupole couplings of various elements lay typically 10% from the measured ones, and within 25% four times in five, though small ones can be far off."}, "notes": ["The gradients are for atoms at rest. Vzz is the tensor's principal value of largest size. A coupling is the size of eQVzz/h, for the isotope's tabulated quadrupole moment Q (Stone, IAEA, INDC(NDS)-0833, 2021). A site's number counts its element's sites in the structure's order.", "Spin–orbit coupling is left out, which can move the gradients at and beside Ta and W. In our tests it moved some heavy elements' by next to nothing, and Bi's in Bi₂Se₃ by over half.", "We haven't compared a gradient at W with measurement, so the known error doesn't cover it."], "caution": "Some of these results are doubtful; see the notes after them.", "values": {"sites": {"Ta1": {"Vzz_1e21_V_per_m2": 6.29, "asymmetry": 0.47, "isotope": "181Ta", "quadrupole_coupling_size_MHz": 483, "highest_NQR_line_MHz": 101}, "Ta2": {"Vzz_1e21_V_per_m2": 4.91, "asymmetry": 0.5, "isotope": "181Ta", "quadrupole_coupling_size_MHz": 376, "highest_NQR_line_MHz": 78.5}, "Ta3": {"Vzz_1e21_V_per_m2": -7.6, "asymmetry": 0.1, "isotope": "181Ta", "quadrupole_coupling_size_MHz": 583, "highest_NQR_line_MHz": 125}, "Nb": {"Vzz_1e21_V_per_m2": -0.6, "asymmetry": 0.69, "Vzz_axis": "at 39° to its shortest bond (to Ta)", "isotope": "93Nb", "quadrupole_coupling_size_MHz": 4.62, "highest_NQR_line_MHz": 0.74}, "W": {"Vzz_1e21_V_per_m2": -3.62, "asymmetry": 0.63}}}, "structure": {"cell": {"a": 13.46, "b": 4.629, "c": 5.674, "beta": 98.11}, "sites": [["Ta", "4i", 0.0035, 0, 0.2531], ["Ta", "4i", 0.2, 0, 0.6445], ["Ta", "4i", 0.3988, 0, 0.047], ["Nb", "4i", 0.1996, 0, 0.1485], ["W", "4i", 0.403, 0, 0.5474]], "relaxed_in": "r²SCAN", "starting_structure": "a calculated one from the Alexandria database"}, "ground_state": {"method": "r²SCAN", "program": "dft", "energy_above_hull_meV_per_atom": 16, "magnetic_order": "none"}, "notes_on_the_results": {"notes": ["At Nb, a coarser mesh of k-points changes the gradient by 8%.", "By Löwdin's projections, Nb's d orbitals hold 4.47 electrons, and dxy + dx²−y² − (dxz + dyz)/2 − dz² is −0.01, with z along the axis of Vzz. These counts move charge from anions to cations, so they compare only between sites with like neighbours, and to about 0.03 electron. A positive imbalance makes Vzz more positive, but uneven p orbitals, which aren't counted, often outweigh it.", "At Ta1, Ta2, Ta3 and W, a coarser mesh of k-points may change the gradient by up to a quarter, or by 0.04 × 10²¹ V/m² where it is small."]}, "run_times": {"this_property": ["r²SCAN single point with electric field gradients, 2 runs (10 atoms): 23 s (1,200 k-points) and 32 s (2,376 k-points) on 16 vCPUs (AMD EPYC).", "r²SCAN single point (10 atoms, 576 k-points): 17 s on 16 vCPUs (AMD EPYC).", "Together these used 19 vCPU-minutes."]}}